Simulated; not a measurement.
{"material": "amorphous BaSiO₃ on GaN", "family": "amorphous insulators on GaN and silicon carbide", "design": {"channel": "GaN", "host": "Ba", "guest": "Si", "share": 0.5, "nitrogen": 0}, "what": "one periodic stack of amorphous BaSiO₃ and GaN(0001), with two interfaces", "formula": "Ba22Ga120H18N120O75Si22", "method": "Quenched from the melt with the learned potential PET-MAD, and partly relaxed in r²SCAN with the channel's inner planes held. The barriers use this stack's line-up, HSE06 edges for the channel, and dielectric-dependent PBE0 edges for the vibrating glass. The channel is two mirrored halves, whose backs are capped with hydrogen and face each other across a gap.", "check_against_measurements": {"summary": "Barriers for holes were compared with 18 photoemission values from three groups, mostly of simple oxides on GaN. A change of insulator within one group's values was 0.63 eV off, against 1.03 eV for predicting no change, but among the metal oxides alone it was hardly better than predicting no change. Barriers for electrons failed the same check (1.6 eV off, no better than no change), and oxynitrides, the interface's own dipole and the other properties are unchecked.", "properties": {"barrier for holes": {"bar": "missed, with an error in a change of 0.63 eV, where 0.5 was allowed and predicting no change gives 1.03", "least_change_taken_as_resolved": "0.65 eV"}}, "failed": {"barrier for electrons": "an error in a change of 1.63 eV, against a bar of 0.50 and 1.60 for predicting no change"}}, "known_limit": "Against 12 measured cases on GaN and SiC, ten of this method's conduction edges were within about 0.8 eV, as often high as low. MgO's was about 3 eV too low, and that of an oxide of Al and Ti 1.5 eV too high. So a change in the barrier for electrons between insulators was no better than predicting none.", "caveats": ["By our own rule, a cell is partly crystallised if its cations' strongest Bragg peak is over half a perfect crystal's. Glassy ones have 0.15 to 0.4 of it, and some lie between.", "The hybrid's gaps of these glasses can miss those of real films by about 2 eV either way. Silica's is 9.9 eV against a measured 8.9 (Afanas'ev and Stesmans, 2000), and MgO's barriers on GaN are 2.3 eV for holes and 0.1 for electrons, against a measured 1.2 and 2.8 (Supardan and colleagues, 2019)."], "against_photoemission": "This very pair wasn't compared. In the check's SiO₂ on GaN, the barrier for holes is within 0.1 eV of the median of 2 series of measurements (whose values span 1.2 eV). This design may miss by another amount.", "quench_ps": 13.8, "partly_crystallised": false, "strongest_bragg_peak_of_the_cations": 0.21, "barriers_ev": {"electrons": 2.295, "holes": 1.455}, "r2scan_gap_at_one_k_point_ev": 1.72, "largest_force_left_ev_angstrom": 0.136, "structure_from_learned_potential": {"lattice_angstrom": [[9.567, 5.524, 0.0], [-9.567, 5.524, 0.0], [0.0, 0.0, 51.213]], "sites_fractional": [["Ga", 0.0003, 0.4997, 0.55], ["Ga", 0.1668, 0.8351, 0.5465], ["Ga", 0.0003, 0.9981, 0.5469], ["Ga", 0.1608, 0.3316, 0.5466], ["Ga", 0.3328, 0.6661, 0.5393], ["Ga", 0.333, 0.1714, 0.5479], ["Ga", 0.4995, 0.4992, 0.5479], ["Ga", 0.6683, 0.8332, 0.5484], ["Ga", 0.5012, 0.002, 0.547], ["Ga", 0.6673, 0.333, 0.5508], ["Ga", 0.8366, 0.666, 0.5468], ["Ga", 0.8296, 0.1639, 0.5487], ["N", 0.1667, 0.668, 0.5345], ["N", 0.3352, 0.0042, 0.536], ["N", 0.1652, 0.1663, 0.5348], ["N", 0.3318, 0.4983, 0.5342], ["N", 0.5015, 0.8337, 0.5346], ["N", 0.5017, 0.3349, 0.5355], ["N", 0.6661, 0.6661, 0.5364], ["N", 0.833, 0.9986, 0.5354], ["N", 0.6666, 0.1673, 0.5353], ["N", 0.8338, 0.4981, 0.5358], ["N", 0.0005, 0.8328, 0.5336], ["N", 0.9948, 0.3306, 0.5358], ["Ga", 0.1637, 0.6663, 0.4962], ["Ga", 0.3338, 0.0011, 0.4973], ["Ga", 0.1665, 0.166, 0.4969], ["Ga", 0.3333, 0.4975, 0.4959], ["Ga", 0.5026, 0.8357, 0.4961], ["Ga", 0.5012, 0.3333, 0.4976], ["Ga", 0.6668, 0.6667, 0.4975], ["Ga", 0.8338, 0.0005, 0.4973], ["Ga", 0.6676, 0.1682, 0.4975], ["Ga", 0.8329, 0.4988, 0.4978], ["Ga", 0.9996, 0.8333, 0.4964], ["Ga", 0.9985, 0.3328, 0.4976], ["N", 0.0, 0.5, 0.4847], ["N", 0.1667, 0.8333, 0.4847], ["N", 0.0, 0.0, 0.4847], ["N", 0.1667, 0.3333, 0.4847], ["N", 0.3333, 0.6667, 0.4847], ["N", 0.3333, 0.1667, 0.4847], ["N", 0.5, 0.5, 0.4847], ["N", 0.6667, 0.8333, 0.4847], ["N", 0.5, 0.0, 0.4847], ["N", 0.6667, 0.3333, 0.4847], ["N", 0.8333, 0.6667, 0.4847], ["N", 0.8333, 0.1667, 0.4847], ["Ga", 0.0, 0.5, 0.4464], ["Ga", 0.1667, 0.8333, 0.4464], ["Ga", 0.0, 0.0, 0.4464], ["Ga", 0.1667, 0.3333, 0.4464], ["Ga", 0.3333, 0.6667, 0.4464], ["Ga", 0.3333, 0.1667, 0.4464], ["Ga", 0.5, 0.5, 0.4464], ["Ga", 0.6667, 0.8333, 0.4464], ["Ga", 0.5, 0.0, 0.4464], ["Ga", 0.6667, 0.3333, 0.4464], ["Ga", 0.8333, 0.6667, 0.4464], ["Ga", 0.8333, 0.1667, 0.4464], ["N", 0.1667, 0.6667, 0.4339], ["N", 0.3333, 1.0, 0.4339], ["N", 0.1667, 0.1667, 0.4339], ["N", 0.3333, 0.5, 0.4339], ["N", 0.5, 0.8333, 0.4339], ["N", 0.5, 0.3333, 0.4339], ["N", 0.6667, 0.6667, 0.4339], ["N", 0.8333, 1.0, 0.4339], ["N", 0.6667, 0.1667, 0.4339], ["N", 0.8333, 0.5, 0.4339], ["N", 0.0, 0.8333, 0.4339], ["N", 1.0, 0.3333, 0.4339], ["Ga", 0.1667, 0.6667, 0.3957], ["Ga", 0.3333, 1.0, 0.3957], ["Ga", 0.1667, 0.1667, 0.3957], ["Ga", 0.3333, 0.5, 0.3957], ["Ga", 0.5, 0.8333, 0.3957], ["Ga", 0.5, 0.3333, 0.3957], ["Ga", 0.6667, 0.6667, 0.3957], ["Ga", 0.8333, 1.0, 0.3957], ["Ga", 0.6667, 0.1667, 0.3957], ["Ga", 0.8333, 0.5, 0.3957], ["Ga", 0.0, 0.8333, 0.3957], ["Ga", 1.0, 0.3333, 0.3957], ["N", 0.0, 0.5, 0.3832], ["N", 0.1667, 0.8333, 0.3832], ["N", 0.0, 0.0, 0.3832], ["N", 0.1667, 0.3333, 0.3832], ["N", 0.3333, 0.6667, 0.3832], ["N", 0.3333, 0.1667, 0.3832], ["N", 0.5, 0.5, 0.3832], ["N", 0.6667, 0.8333, 0.3832], ["N", 0.5, 0.0, 0.3832], ["N", 0.6667, 0.3333, 0.3832], ["N", 0.8333, 0.6667, 0.3832], ["N", 0.8333, 0.1667, 0.3832], ["Ga", 0.0, 0.5, 0.345], ["Ga", 0.1667, 0.8333, 0.345], ["Ga", 0.0, 0.0, 0.345], ["Ga", 0.1667, 0.3333, 0.345], ["Ga", 0.3333, 0.6667, 0.345], ["Ga", 0.3333, 0.1667, 0.345], ["Ga", 0.5, 0.5, 0.345], ["Ga", 0.6667, 0.8333, 0.345], ["Ga", 0.5, 0.0, 0.345], ["Ga", 0.6667, 0.3333, 0.345], ["Ga", 0.8333, 0.6667, 0.345], ["Ga", 0.8333, 0.1667, 0.345], ["N", 0.1667, 0.6667, 0.3325], ["N", 0.3333, 1.0, 0.3325], ["N", 0.1667, 0.1667, 0.3325], ["N", 0.3333, 0.5, 0.3325], ["N", 0.5, 0.8333, 0.3325], ["N", 0.5, 0.3333, 0.3325], ["N", 0.6667, 0.6667, 0.3325], ["N", 0.8333, 1.0, 0.3325], ["N", 0.6667, 0.1667, 0.3325], ["N", 0.8333, 0.5, 0.3325], ["N", 0.0, 0.8333, 0.3325], ["N", 1.0, 0.3333, 0.3325], ["H", 0.3333, 1.0, 0.3126], ["H", 0.1667, 0.1667, 0.3126], ["H", 0.3333, 0.5, 0.3126], ["H", 0.5, 0.8333, 0.3126], ["H", 0.6667, 0.6667, 0.3126], ["H", 0.6667, 0.1667, 0.3126], ["H", 0.8333, 0.5, 0.3126], ["H", 0.0, 0.8333, 0.3126], ["H", 1.0, 0.3333, 0.3126], ["Ga", 0.0043, 0.5136, 0.9968], ["Ga", 0.1933, 0.8558, 0.9971], ["Ga", 0.0029, 0.0006, 0.9979], ["Ga", 0.1729, 0.3405, 1.0], ["Ga", 0.3379, 0.6935, 0.0001], ["Ga", 0.3188, 0.148, 0.9999], ["Ga", 0.4991, 0.5021, 0.0025], ["Ga", 0.6746, 0.8422, 0.9999], ["Ga", 0.4928, 0.9849, 0.0022], ["Ga", 0.6625, 0.3298, 0.0004], ["Ga", 0.8325, 0.6634, 0.0008], ["Ga", 0.8411, 0.1734, 0.0007], ["N", 0.166, 0.6755, 0.0124], ["N", 0.3451, 0.0076, 0.0162], ["N", 0.1645, 0.1693, 0.0119], ["N", 0.3363, 0.5143, 0.0111], ["N", 0.5119, 0.8334, 0.015], ["N", 0.4906, 0.3276, 0.0118], ["N", 0.668, 0.6703, 0.0123], ["N", 0.8407, 0.0054, 0.0131], ["N", 0.665, 0.1623, 0.0107], ["N", 0.8311, 0.4962, 0.0125], ["N", 0.0039, 0.8331, 0.01], ["N", 0.0066, 0.3445, 0.0113], ["Ga", 0.1659, 0.6679, 0.0501], ["Ga", 0.3337, 0.0001, 0.0524], ["Ga", 0.1658, 0.1663, 0.0503], ["Ga", 0.3333, 0.5026, 0.0503], ["Ga", 0.5015, 0.8328, 0.0519], ["Ga", 0.498, 0.331, 0.0504], ["Ga", 0.6675, 0.6683, 0.0508], ["Ga", 0.8347, 0.0005, 0.0506], ["Ga", 0.6661, 0.1656, 0.0502], ["Ga", 0.8341, 0.4996, 0.0504], ["Ga", 0.0018, 0.834, 0.0493], ["Ga", 0.0013, 0.336, 0.0499], ["N", 0.0, 0.5, 0.0632], ["N", 0.1667, 0.8333, 0.0632], ["N", 0.0, 0.0, 0.0632], ["N", 0.1667, 0.3333, 0.0632], ["N", 0.3333, 0.6667, 0.0632], ["N", 0.3333, 0.1667, 0.0632], ["N", 0.5, 0.5, 0.0632], ["N", 0.6667, 0.8333, 0.0632], ["N", 0.5, 0.0, 0.0632], ["N", 0.6667, 0.3333, 0.0632], ["N", 0.8333, 0.6667, 0.0632], ["N", 0.8333, 0.1667, 0.0632], ["Ga", 0.0, 0.5, 0.1014], ["Ga", 0.1667, 0.8333, 0.1014], ["Ga", 0.0, 0.0, 0.1014], ["Ga", 0.1667, 0.3333, 0.1014], ["Ga", 0.3333, 0.6667, 0.1014], ["Ga", 0.3333, 0.1667, 0.1014], ["Ga", 0.5, 0.5, 0.1014], ["Ga", 0.6667, 0.8333, 0.1014], ["Ga", 0.5, 0.0, 0.1014], ["Ga", 0.6667, 0.3333, 0.1014], ["Ga", 0.8333, 0.6667, 0.1014], ["Ga", 0.8333, 0.1667, 0.1014], ["N", 0.1667, 0.6667, 0.1139], ["N", 0.3333, 1.0, 0.1139], ["N", 0.1667, 0.1667, 0.1139], ["N", 0.3333, 0.5, 0.1139], ["N", 0.5, 0.8333, 0.1139], ["N", 0.5, 0.3333, 0.1139], ["N", 0.6667, 0.6667, 0.1139], ["N", 0.8333, 1.0, 0.1139], ["N", 0.6667, 0.1667, 0.1139], ["N", 0.8333, 0.5, 0.1139], ["N", 0.0, 0.8333, 0.1139], ["N", 1.0, 0.3333, 0.1139], ["Ga", 0.1667, 0.6667, 0.1521], ["Ga", 0.3333, 1.0, 0.1521], ["Ga", 0.1667, 0.1667, 0.1521], ["Ga", 0.3333, 0.5, 0.1521], ["Ga", 0.5, 0.8333, 0.1521], ["Ga", 0.5, 0.3333, 0.1521], ["Ga", 0.6667, 0.6667, 0.1521], ["Ga", 0.8333, 1.0, 0.1521], ["Ga", 0.6667, 0.1667, 0.1521], ["Ga", 0.8333, 0.5, 0.1521], ["Ga", 0.0, 0.8333, 0.1521], ["Ga", 1.0, 0.3333, 0.1521], ["N", 0.0, 0.5, 0.1646], ["N", 0.1667, 0.8333, 0.1646], ["N", 0.0, 0.0, 0.1646], ["N", 0.1667, 0.3333, 0.1646], ["N", 0.3333, 0.6667, 0.1646], ["N", 0.3333, 0.1667, 0.1646], ["N", 0.5, 0.5, 0.1646], ["N", 0.6667, 0.8333, 0.1646], ["N", 0.5, 0.0, 0.1646], ["N", 0.6667, 0.3333, 0.1646], ["N", 0.8333, 0.6667, 0.1646], ["N", 0.8333, 0.1667, 0.1646], ["Ga", 0.0, 0.5, 0.2029], ["Ga", 0.1667, 0.8333, 0.2029], ["Ga", 0.0, 0.0, 0.2029], ["Ga", 0.1667, 0.3333, 0.2029], ["Ga", 0.3333, 0.6667, 0.2029], ["Ga", 0.3333, 0.1667, 0.2029], ["Ga", 0.5, 0.5, 0.2029], ["Ga", 0.6667, 0.8333, 0.2029], ["Ga", 0.5, 0.0, 0.2029], ["Ga", 0.6667, 0.3333, 0.2029], ["Ga", 0.8333, 0.6667, 0.2029], ["Ga", 0.8333, 0.1667, 0.2029], ["N", 0.1667, 0.6667, 0.2154], ["N", 0.3333, 1.0, 0.2154], ["N", 0.1667, 0.1667, 0.2154], ["N", 0.3333, 0.5, 0.2154], ["N", 0.5, 0.8333, 0.2154], ["N", 0.5, 0.3333, 0.2154], ["N", 0.6667, 0.6667, 0.2154], ["N", 0.8333, 1.0, 0.2154], ["N", 0.6667, 0.1667, 0.2154], ["N", 0.8333, 0.5, 0.2154], ["N", 0.0, 0.8333, 0.2154], ["N", 1.0, 0.3333, 0.2154], ["H", 0.3333, 1.0, 0.2353], ["H", 0.1667, 0.1667, 0.2353], ["H", 0.3333, 0.5, 0.2353], ["H", 0.5, 0.8333, 0.2353], ["H", 0.6667, 0.6667, 0.2353], ["H", 0.6667, 0.1667, 0.2353], ["H", 0.8333, 0.5, 0.2353], ["H", 0.0, 0.8333, 0.2353], ["H", 1.0, 0.3333, 0.2353], ["Si", 0.5687, 0.6463, 0.8244], ["Ba", 0.4064, 0.028, 0.9357], ["O", 0.3976, 0.9216, 0.6439], ["O", 0.074, 0.8557, 0.7533], ["O", 0.1798, 0.3347, 0.5821], ["O", 0.023, 0.3459, 0.8752], ["Si", 0.5273, 0.8928, 0.6499], ["O", 0.6815, 0.896, 0.9648], ["O", 0.9574, 0.2183, 0.797], ["O", 0.2203, 0.3069, 0.8917], ["O", 0.2867, 0.1812, 0.6632], ["O", 0.7027, 0.9311, 0.8779], ["Si", 0.8308, 0.2384, 0.8079], ["Ba", 0.0573, 0.4027, 0.9319], ["Si", 0.3574, 0.4163, 0.946], ["O", 0.3557, 0.3776, 0.7704], ["O", 0.8406, 0.8252, 0.9029], ["O", 0.7522, 0.4453, 0.8783], ["Ba", 0.7524, 0.2005, 0.8755], ["Ba", 0.8668, 0.4979, 0.6161], ["O", 0.1104, 0.904, 0.8562], ["Ba", 0.2559, 0.6775, 0.6123], ["O", 0.5053, 0.4853, 0.8132], ["Si", 0.3325, 0.2607, 0.8993], ["O", 0.4804, 0.7368, 0.6395], ["O", 0.9735, 0.0838, 0.8797], ["Ba", 0.9674, 0.0855, 0.627], ["Si", 0.5053, 0.4332, 0.7835], ["Ba", 0.4831, 0.1535, 0.6176], ["O", 0.6513, 0.0035, 0.6263], ["Si", 0.0815, 0.7894, 0.7251], ["O", 0.4609, 0.4877, 0.5834], ["Ba", 0.0884, 0.1945, 0.7579], ["O", 0.5914, 0.9325, 0.6787], ["O", 0.3569, 0.282, 0.9309], ["O", 0.8948, 0.3992, 0.8181], ["O", 0.5462, 0.1526, 0.7454], ["O", 0.706, 0.6956, 0.8415], ["O", 0.5611, 0.3233, 0.7846], ["Si", 0.992, 0.8513, 0.78], ["O", 0.9669, 0.7857, 0.7052], ["O", 0.6122, 0.7517, 0.7977], ["O", 0.1399, 0.2354, 0.8425], ["O", 0.8657, 0.6928, 0.5824], ["Ba", 0.4687, 0.9157, 0.7252], ["O", 0.6095, 0.7723, 0.7435], ["O", 0.2331, 0.8704, 0.7119], ["O", 0.6606, 0.4967, 0.9225], ["O", 0.3753, 0.9851, 0.8604], ["O", 0.6299, 0.5707, 0.767], ["Ba", 0.8635, 0.4926, 0.7707], ["Ba", 0.1451, 0.8534, 0.6645], ["O", 0.8323, 0.0475, 0.9224], ["Ba", 0.8949, 0.9833, 0.8298], ["O", 0.1529, 0.8392, 0.5821], ["O", 0.9467, 0.7163, 0.7977], ["Ba", 0.4328, 0.5053, 0.7251], ["Si", 0.2351, 0.946, 0.8772], ["Si", 0.831, 0.0209, 0.9541], ["O", 0.6465, 0.3422, 0.9643], ["O", 0.2025, 0.8485, 0.9026], ["Si", 0.6739, 0.7413, 0.7687], ["Si", 0.3816, 0.3462, 0.6516], ["O", 0.7995, 0.1219, 0.5843], ["Ba", 0.2958, 0.1227, 0.8248], ["O", 0.7829, 0.6275, 0.9653], ["Si", 0.0101, 0.834, 0.593], ["O", 0.6514, 0.8459, 0.5845], ["Ba", 0.8216, 0.919, 0.696], ["Ba", 0.1686, 0.4612, 0.8174], ["O", 0.3629, 0.8476, 0.9762], ["Ba", 0.9099, 0.64, 0.8471], ["Si", 0.6282, 0.3803, 0.8988], ["O", 0.5142, 0.9856, 0.5829], ["O", 0.227, 0.0091, 0.9721], ["Si", 0.1487, 0.5572, 0.7438], ["O", 0.0502, 0.393, 0.7362], ["O", 0.3024, 0.3438, 0.6244], ["O", 0.318, 0.404, 0.6748], ["O", 0.2326, 0.2311, 0.7153], ["O", 0.3639, 0.53, 0.9266], ["O", 0.8676, 0.1749, 0.9649], ["Ba", 0.4907, 0.9081, 0.8281], ["O", 0.6658, 0.3262, 0.5857], ["O", 0.7237, 0.2179, 0.7834], ["Si", 0.0889, 0.2466, 0.8713], ["O", 0.0221, 0.5514, 0.9621], ["O", 0.0347, 0.518, 0.584], ["O", 0.8431, 0.8432, 0.7693], ["O", 0.4493, 0.0548, 0.7949], ["O", 0.2866, 0.6206, 0.7251], ["O", 0.8181, 0.8811, 0.6517], ["Si", 0.2045, 0.2314, 0.6853], ["Si", 0.5598, 0.1743, 0.7758], ["O", 0.5422, 0.4066, 0.6467], ["O", 0.5066, 0.4816, 0.964], ["O", 0.9541, 0.9863, 0.9622], ["O", 0.0018, 0.822, 0.6237], ["O", 0.0041, 0.9717, 0.5824], ["O", 0.0809, 0.5924, 0.6478], ["O", 0.22, 0.3525, 0.9644], ["O", 0.1655, 0.5803, 0.7747], ["O", 0.5936, 0.2307, 0.9091], ["O", 0.0775, 0.0013, 0.794], ["Ba", 0.0014, 0.7952, 0.9361], ["O", 0.0493, 0.1841, 0.6759], ["Si", 0.3216, 0.3445, 0.5928], ["Si", 0.8359, 0.9633, 0.8959], ["Ba", 0.1028, 0.4702, 0.6855], ["O", 0.2759, 0.1019, 0.8914], ["O", 0.4824, 0.3674, 0.8853], ["Si", 0.6568, 0.4839, 0.954], ["Si", 0.6541, 0.9883, 0.5947], ["Ba", 0.5622, 0.6593, 0.8901], ["O", 0.4444, 0.6536, 0.8392], ["Ba", 0.6634, 0.6815, 0.6247], ["O", 0.332, 0.2075, 0.5838], ["O", 0.0507, 0.6269, 0.7319], ["O", 0.7426, 0.115, 0.8289]]}, "structure_after_r2scan": {"lattice_angstrom": [[9.567, 5.524, 0.0], [-9.567, 5.524, 0.0], [0.0, 0.0, 51.213]], "sites_fractional": [["Ga", 0.9994, 0.4984, 0.5503], ["Ga", 0.1671, 0.8348, 0.5465], ["Ga", 0.0003, 0.9982, 0.5469], ["Ga", 0.1605, 0.3311, 0.5468], ["Ga", 0.3331, 0.6656, 0.5399], ["Ga", 0.3323, 0.1711, 0.5482], ["Ga", 0.4989, 0.4983, 0.548], ["Ga", 0.6684, 0.8326, 0.5485], ["Ga", 0.5012, 0.0012, 0.5474], ["Ga", 0.6655, 0.3314, 0.5512], ["Ga", 0.8374, 0.6662, 0.5479], ["Ga", 0.8291, 0.1628, 0.5493], ["N", 0.1665, 0.6673, 0.5348], ["N", 0.3355, 0.0042, 0.5362], ["N", 0.1651, 0.1661, 0.5347], ["N", 0.3319, 0.4979, 0.5343], ["N", 0.5019, 0.8334, 0.5347], ["N", 0.5009, 0.3342, 0.5356], ["N", 0.6668, 0.6656, 0.5367], ["N", 0.8328, 0.9984, 0.5355], ["N", 0.6665, 0.1665, 0.5356], ["N", 0.8329, 0.498, 0.5363], ["N", 0.0003, 0.8321, 0.5338], ["N", 0.9942, 0.3296, 0.536], ["Ga", 0.1638, 0.6662, 0.4964], ["Ga", 0.334, 0.0015, 0.4975], ["Ga", 0.1666, 0.1661, 0.497], ["Ga", 0.3333, 0.4976, 0.4961], ["Ga", 0.5026, 0.8357, 0.4963], ["Ga", 0.5012, 0.3332, 0.4977], ["Ga", 0.6671, 0.6666, 0.4978], ["Ga", 0.8338, 0.0007, 0.4975], ["Ga", 0.6677, 0.1682, 0.4978], ["Ga", 0.8326, 0.499, 0.4982], ["Ga", 0.9993, 0.8331, 0.4966], ["Ga", 0.9982, 0.3325, 0.4978], ["N", 0.0, 0.5, 0.4847], ["N", 0.1667, 0.8333, 0.4847], ["N", 0.0, 0.0, 0.4847], ["N", 0.1667, 0.3333, 0.4847], ["N", 0.3333, 0.6667, 0.4847], ["N", 0.3333, 0.1667, 0.4847], ["N", 0.5, 0.5, 0.4847], ["N", 0.6667, 0.8333, 0.4847], ["N", 0.5, 0.0, 0.4847], ["N", 0.6667, 0.3333, 0.4847], ["N", 0.8333, 0.6667, 0.4847], ["N", 0.8333, 0.1667, 0.4847], ["Ga", 0.0, 0.5, 0.4464], ["Ga", 0.1667, 0.8333, 0.4464], ["Ga", 0.0, 0.0, 0.4464], ["Ga", 0.1667, 0.3333, 0.4464], ["Ga", 0.3333, 0.6667, 0.4464], ["Ga", 0.3333, 0.1667, 0.4464], ["Ga", 0.5, 0.5, 0.4464], ["Ga", 0.6667, 0.8333, 0.4464], ["Ga", 0.5, 0.0, 0.4464], ["Ga", 0.6667, 0.3333, 0.4464], ["Ga", 0.8333, 0.6667, 0.4464], ["Ga", 0.8333, 0.1667, 0.4464], ["N", 0.1667, 0.6667, 0.4339], ["N", 0.3333, 1.0, 0.4339], ["N", 0.1667, 0.1667, 0.4339], ["N", 0.3333, 0.5, 0.4339], ["N", 0.5, 0.8333, 0.4339], ["N", 0.5, 0.3333, 0.4339], ["N", 0.6667, 0.6667, 0.4339], ["N", 0.8333, 1.0, 0.4339], ["N", 0.6667, 0.1667, 0.4339], ["N", 0.8333, 0.5, 0.4339], ["N", 0.0, 0.8333, 0.4339], ["N", 1.0, 0.3333, 0.4339], ["Ga", 0.1667, 0.6667, 0.3957], ["Ga", 0.3333, 1.0, 0.3957], ["Ga", 0.1667, 0.1667, 0.3957], ["Ga", 0.3333, 0.5, 0.3957], ["Ga", 0.5, 0.8333, 0.3957], ["Ga", 0.5, 0.3333, 0.3957], ["Ga", 0.6667, 0.6667, 0.3957], ["Ga", 0.8333, 1.0, 0.3957], ["Ga", 0.6667, 0.1667, 0.3957], ["Ga", 0.8333, 0.5, 0.3957], ["Ga", 0.0, 0.8333, 0.3957], ["Ga", 1.0, 0.3333, 0.3957], ["N", 0.0, 0.5, 0.3832], ["N", 0.1667, 0.8333, 0.3832], ["N", 0.0, 0.0, 0.3832], ["N", 0.1667, 0.3333, 0.3832], ["N", 0.3333, 0.6667, 0.3832], ["N", 0.3333, 0.1667, 0.3832], ["N", 0.5, 0.5, 0.3832], ["N", 0.6667, 0.8333, 0.3832], ["N", 0.5, 0.0, 0.3832], ["N", 0.6667, 0.3333, 0.3832], ["N", 0.8333, 0.6667, 0.3832], ["N", 0.8333, 0.1667, 0.3832], ["Ga", 0.0, 0.5, 0.345], ["Ga", 0.1667, 0.8333, 0.345], ["Ga", 0.0, 0.0, 0.345], ["Ga", 0.1667, 0.3333, 0.345], ["Ga", 0.3333, 0.6667, 0.345], ["Ga", 0.3333, 0.1667, 0.345], ["Ga", 0.5, 0.5, 0.345], ["Ga", 0.6667, 0.8333, 0.345], ["Ga", 0.5, 0.0, 0.345], ["Ga", 0.6667, 0.3333, 0.345], ["Ga", 0.8333, 0.6667, 0.345], ["Ga", 0.8333, 0.1667, 0.345], ["N", 0.1667, 0.6667, 0.3325], ["N", 0.3333, 1.0, 0.3325], ["N", 0.1667, 0.1667, 0.3325], ["N", 0.3333, 0.5, 0.3325], ["N", 0.5, 0.8333, 0.3325], ["N", 0.5, 0.3333, 0.3325], ["N", 0.6667, 0.6667, 0.3325], ["N", 0.8333, 1.0, 0.3325], ["N", 0.6667, 0.1667, 0.3325], ["N", 0.8333, 0.5, 0.3325], ["N", 0.0, 0.8333, 0.3325], ["N", 1.0, 0.3333, 0.3325], ["H", 0.3333, 1.0, 0.3126], ["H", 0.1667, 0.1667, 0.3126], ["H", 0.3333, 0.5, 0.3126], ["H", 0.5, 0.8333, 0.3126], ["H", 0.6667, 0.6667, 0.3126], ["H", 0.6667, 0.1667, 0.3126], ["H", 0.8333, 0.5, 0.3126], ["H", 0.0, 0.8333, 0.3126], ["H", 1.0, 0.3333, 0.3126], ["Ga", 0.0041, 0.5137, 0.9971], ["Ga", 0.1897, 0.8527, 0.997], ["Ga", 0.0, 0.9996, 0.9985], ["Ga", 0.171, 0.34, 0.0006], ["Ga", 0.338, 0.6918, 0.0004], ["Ga", 0.317, 0.1436, 0.9987], ["Ga", 0.4968, 0.5004, 0.0025], ["Ga", 0.6722, 0.841, 0.0004], ["Ga", 0.4918, 0.9837, 0.002], ["Ga", 0.6608, 0.3298, 0.0004], ["Ga", 0.8296, 0.6612, 0.9997], ["Ga", 0.8389, 0.1731, 0.001], ["N", 0.1667, 0.6759, 0.0125], ["N", 0.3429, 0.0045, 0.0159], ["N", 0.1646, 0.1679, 0.0116], ["N", 0.3356, 0.5134, 0.0117], ["N", 0.5107, 0.8332, 0.0154], ["N", 0.4884, 0.326, 0.0117], ["N", 0.6667, 0.6687, 0.012], ["N", 0.8387, 0.005, 0.0134], ["N", 0.6633, 0.1622, 0.0108], ["N", 0.8299, 0.4964, 0.0123], ["N", 0.0002, 0.8309, 0.0099], ["N", 0.005, 0.3436, 0.0116], ["Ga", 0.166, 0.6681, 0.0501], ["Ga", 0.3336, 0.0001, 0.0522], ["Ga", 0.1663, 0.1661, 0.0501], ["Ga", 0.3335, 0.5028, 0.0505], ["Ga", 0.5012, 0.8329, 0.0521], ["Ga", 0.4974, 0.3305, 0.0502], ["Ga", 0.6676, 0.6681, 0.0506], ["Ga", 0.8343, 0.0005, 0.0508], ["Ga", 0.6655, 0.1654, 0.0502], ["Ga", 0.8339, 0.4999, 0.0502], ["Ga", 0.0009, 0.833, 0.0492], ["Ga", 0.001, 0.3359, 0.05], ["N", 0.0, 0.5, 0.0632], ["N", 0.1667, 0.8333, 0.0632], ["N", 0.0, 0.0, 0.0632], ["N", 0.1667, 0.3333, 0.0632], ["N", 0.3333, 0.6667, 0.0632], ["N", 0.3333, 0.1667, 0.0632], ["N", 0.5, 0.5, 0.0632], ["N", 0.6667, 0.8333, 0.0632], ["N", 0.5, 0.0, 0.0632], ["N", 0.6667, 0.3333, 0.0632], ["N", 0.8333, 0.6667, 0.0632], ["N", 0.8333, 0.1667, 0.0632], ["Ga", 0.0, 0.5, 0.1014], ["Ga", 0.1667, 0.8333, 0.1014], ["Ga", 0.0, 0.0, 0.1014], ["Ga", 0.1667, 0.3333, 0.1014], ["Ga", 0.3333, 0.6667, 0.1014], ["Ga", 0.3333, 0.1667, 0.1014], ["Ga", 0.5, 0.5, 0.1014], ["Ga", 0.6667, 0.8333, 0.1014], ["Ga", 0.5, 0.0, 0.1014], ["Ga", 0.6667, 0.3333, 0.1014], ["Ga", 0.8333, 0.6667, 0.1014], ["Ga", 0.8333, 0.1667, 0.1014], ["N", 0.1667, 0.6667, 0.1139], ["N", 0.3333, 1.0, 0.1139], ["N", 0.1667, 0.1667, 0.1139], ["N", 0.3333, 0.5, 0.1139], ["N", 0.5, 0.8333, 0.1139], ["N", 0.5, 0.3333, 0.1139], ["N", 0.6667, 0.6667, 0.1139], ["N", 0.8333, 1.0, 0.1139], ["N", 0.6667, 0.1667, 0.1139], ["N", 0.8333, 0.5, 0.1139], ["N", 0.0, 0.8333, 0.1139], ["N", 1.0, 0.3333, 0.1139], ["Ga", 0.1667, 0.6667, 0.1521], ["Ga", 0.3333, 1.0, 0.1521], ["Ga", 0.1667, 0.1667, 0.1521], ["Ga", 0.3333, 0.5, 0.1521], ["Ga", 0.5, 0.8333, 0.1521], ["Ga", 0.5, 0.3333, 0.1521], ["Ga", 0.6667, 0.6667, 0.1521], ["Ga", 0.8333, 1.0, 0.1521], ["Ga", 0.6667, 0.1667, 0.1521], ["Ga", 0.8333, 0.5, 0.1521], ["Ga", 0.0, 0.8333, 0.1521], ["Ga", 1.0, 0.3333, 0.1521], ["N", 0.0, 0.5, 0.1646], ["N", 0.1667, 0.8333, 0.1646], ["N", 0.0, 0.0, 0.1646], ["N", 0.1667, 0.3333, 0.1646], ["N", 0.3333, 0.6667, 0.1646], ["N", 0.3333, 0.1667, 0.1646], ["N", 0.5, 0.5, 0.1646], ["N", 0.6667, 0.8333, 0.1646], ["N", 0.5, 0.0, 0.1646], ["N", 0.6667, 0.3333, 0.1646], ["N", 0.8333, 0.6667, 0.1646], ["N", 0.8333, 0.1667, 0.1646], ["Ga", 0.0, 0.5, 0.2029], ["Ga", 0.1667, 0.8333, 0.2029], ["Ga", 0.0, 0.0, 0.2029], ["Ga", 0.1667, 0.3333, 0.2029], ["Ga", 0.3333, 0.6667, 0.2029], ["Ga", 0.3333, 0.1667, 0.2029], ["Ga", 0.5, 0.5, 0.2029], ["Ga", 0.6667, 0.8333, 0.2029], ["Ga", 0.5, 0.0, 0.2029], ["Ga", 0.6667, 0.3333, 0.2029], ["Ga", 0.8333, 0.6667, 0.2029], ["Ga", 0.8333, 0.1667, 0.2029], ["N", 0.1667, 0.6667, 0.2154], ["N", 0.3333, 1.0, 0.2154], ["N", 0.1667, 0.1667, 0.2154], ["N", 0.3333, 0.5, 0.2154], ["N", 0.5, 0.8333, 0.2154], ["N", 0.5, 0.3333, 0.2154], ["N", 0.6667, 0.6667, 0.2154], ["N", 0.8333, 1.0, 0.2154], ["N", 0.6667, 0.1667, 0.2154], ["N", 0.8333, 0.5, 0.2154], ["N", 0.0, 0.8333, 0.2154], ["N", 1.0, 0.3333, 0.2154], ["H", 0.3333, 1.0, 0.2353], ["H", 0.1667, 0.1667, 0.2353], ["H", 0.3333, 0.5, 0.2353], ["H", 0.5, 0.8333, 0.2353], ["H", 0.6667, 0.6667, 0.2353], ["H", 0.6667, 0.1667, 0.2353], ["H", 0.8333, 0.5, 0.2353], ["H", 0.0, 0.8333, 0.2353], ["H", 1.0, 0.3333, 0.2353], ["Si", 0.5683, 0.6336, 0.8231], ["Ba", 0.4284, 0.9827, 0.9308], ["O", 0.3932, 0.9123, 0.6447], ["O", 0.0516, 0.778, 0.7574], ["O", 0.1798, 0.3372, 0.5822], ["O", 0.0307, 0.3468, 0.8776], ["Si", 0.5227, 0.8827, 0.6502], ["O", 0.6774, 0.893, 0.9653], ["O", 0.9644, 0.1937, 0.7966], ["O", 0.1657, 0.2349, 0.899], ["O", 0.2803, 0.1693, 0.6614], ["O", 0.6485, 0.9116, 0.8838], ["Si", 0.834, 0.2075, 0.8073], ["Ba", 0.0501, 0.4017, 0.9316], ["Si", 0.3485, 0.4108, 0.9464], ["O", 0.3658, 0.3619, 0.7719], ["O", 0.8209, 0.8187, 0.9], ["O", 0.7055, 0.4304, 0.8757], ["Ba", 0.7636, 0.2227, 0.8694], ["Ba", 0.8585, 0.4884, 0.6165], ["O", 0.1044, 0.9246, 0.858], ["Ba", 0.2498, 0.6715, 0.6128], ["O", 0.5265, 0.4738, 0.8137], ["Si", 0.2959, 0.2137, 0.9059], ["O", 0.4737, 0.726, 0.6397], ["O", 0.9193, 0.0732, 0.8762], ["Ba", 0.9584, 0.0601, 0.6294], ["Si", 0.5182, 0.4184, 0.7838], ["Ba", 0.4719, 0.1408, 0.618], ["O", 0.6483, 0.9929, 0.6268], ["Si", 0.0599, 0.7369, 0.7266], ["O", 0.4604, 0.4862, 0.5836], ["Ba", 0.1022, 0.1689, 0.7573], ["O", 0.5893, 0.9214, 0.6788], ["O", 0.3402, 0.2652, 0.9359], ["O", 0.891, 0.3603, 0.8212], ["O", 0.5129, 0.0939, 0.7519], ["O", 0.7002, 0.6992, 0.8424], ["O", 0.5751, 0.3097, 0.7842], ["Si", 0.9949, 0.8263, 0.7824], ["O", 0.9444, 0.7442, 0.7087], ["O", 0.6102, 0.7315, 0.796], ["O", 0.1399, 0.2234, 0.8467], ["O", 0.8698, 0.6946, 0.5837], ["Ba", 0.4573, 0.8887, 0.7247], ["O", 0.6239, 0.7563, 0.7421], ["O", 0.2114, 0.8276, 0.7138], ["O", 0.6339, 0.4745, 0.9218], ["O", 0.3622, 0.9773, 0.8657], ["O", 0.6398, 0.5551, 0.7667], ["Ba", 0.8727, 0.4862, 0.7766], ["Ba", 0.1325, 0.8365, 0.6668], ["O", 0.8256, 0.04, 0.923], ["Ba", 0.9081, 0.9682, 0.8278], ["O", 0.1553, 0.839, 0.5821], ["O", 0.9425, 0.7099, 0.805], ["Ba", 0.4284, 0.4867, 0.7258], ["Si", 0.2123, 0.9254, 0.8794], ["Si", 0.8259, 0.0191, 0.9545], ["O", 0.6426, 0.3426, 0.9648], ["O", 0.1494, 0.7867, 0.8973], ["Si", 0.6821, 0.7245, 0.768], ["Si", 0.3767, 0.3371, 0.6514], ["O", 0.7968, 0.1201, 0.5849], ["Ba", 0.3055, 0.1223, 0.8274], ["O", 0.7774, 0.6253, 0.9636], ["Si", 0.0155, 0.8385, 0.5933], ["O", 0.6526, 0.8434, 0.5847], ["Ba", 0.8095, 0.8923, 0.6984], ["Ba", 0.1657, 0.4386, 0.819], ["O", 0.3683, 0.8447, 0.9757], ["Ba", 0.9043, 0.6549, 0.8549], ["Si", 0.5969, 0.3517, 0.8988], ["O", 0.5124, 0.9812, 0.5833], ["O", 0.2239, 0.9989, 0.9716], ["Si", 0.1435, 0.5215, 0.7439], ["O", 0.0815, 0.3631, 0.7331], ["O", 0.3015, 0.3459, 0.6246], ["O", 0.3127, 0.3896, 0.6756], ["O", 0.2443, 0.2047, 0.7143], ["O", 0.3526, 0.5124, 0.9244], ["O", 0.8591, 0.172, 0.9651], ["Ba", 0.4943, 0.8928, 0.8371], ["O", 0.6579, 0.3214, 0.5861], ["O", 0.7315, 0.1989, 0.783], ["Si", 0.0691, 0.2253, 0.8738], ["O", 0.0242, 0.555, 0.9627], ["O", 0.029, 0.5137, 0.5845], ["O", 0.8513, 0.8279, 0.7711], ["O", 0.4741, 0.0594, 0.8049], ["O", 0.2935, 0.6128, 0.7293], ["O", 0.8123, 0.8537, 0.6541], ["Si", 0.2033, 0.2152, 0.6855], ["Si", 0.5625, 0.1506, 0.7802], ["O", 0.5374, 0.3957, 0.647], ["O", 0.5003, 0.4827, 0.964], ["O", 0.9511, 0.9888, 0.963], ["O", 0.0192, 0.8434, 0.624], ["O", 0.0053, 0.9728, 0.5822], ["O", 0.0722, 0.5846, 0.648], ["O", 0.2145, 0.3639, 0.9652], ["O", 0.1345, 0.5325, 0.7749], ["O", 0.5959, 0.2156, 0.9091], ["O", 0.0983, 0.983, 0.7923], ["Ba", 0.0039, 0.8132, 0.9358], ["O", 0.0454, 0.1674, 0.6779], ["Si", 0.3197, 0.3438, 0.593], ["Si", 0.7996, 0.9509, 0.8957], ["Ba", 0.0875, 0.4467, 0.6847], ["O", 0.248, 0.0494, 0.9036], ["O", 0.4358, 0.3125, 0.8883], ["Si", 0.6476, 0.4797, 0.9534], ["Si", 0.6527, 0.9843, 0.595], ["Ba", 0.5472, 0.6316, 0.8883], ["O", 0.4341, 0.6274, 0.8368], ["Ba", 0.6536, 0.6689, 0.6248], ["O", 0.3289, 0.2059, 0.5841], ["O", 0.0328, 0.5725, 0.7302], ["O", 0.7461, 0.0815, 0.8279]]}, "definitions": "The barrier for holes is the channel's valence edge less the insulator's, and that for electrons is the insulator's conduction edge less the channel's. By our own rule, the glass's valence edge passes over one filled level for every 20 anions, which in oxides usually puts it 0.2 to 0.7 eV under the highest, and with nitrogen can put it further. Its conduction edge passes over up to as many empty levels that are spread over fewer than ten atoms.", "run_times": ["r²SCAN and HSE06 on the channel's crystal (4 atoms): 11 s on 16 vCPUs (Intel Xeon).", "melt, quench and vibrations of the glass with PET-MAD, 6 runs (105 atoms): 1,019 to 1,570 s each on 4 vCPUs (AMD EPYC, Intel Xeon).", "r²SCAN relaxation of the glass in the DFT code, 6 runs (105 atoms): 133 to 418 s each on 16 vCPUs (AMD EPYC).", "levels of the glass in the DFT code, once with HSE06 and twice with dielectric-dependent PBE0, 6 runs (105 atoms): 228 to 705 s each on 16 vCPUs (AMD EPYC, Intel Xeon).", "melt and quench of the insulator on the channel with PET-MAD, 10 runs (287 atoms): 777 to 1,509 s each on 16 vCPUs (AMD EPYC, Intel Xeon).", "r²SCAN relaxation of the stack in the DFT code, 10 runs (377 atoms): 373 to 1,423 s each on 16 vCPUs (AMD EPYC, Intel Xeon)."]}